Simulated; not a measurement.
{"material": "ZrNi", "space_group": "Cmcm (63)", "method": "Plane-wave PAW DFT in our DFT code, on a perfect, fully ordered crystal, which may really be disordered, or stable only at another pressure or temperature. The main method, r²SCAN, relaxed it at 0 K within its space group, and searched its primitive cell for a lower electronic or magnetic state. Its Fermi surface is in r²SCAN, PBEsol, LAK (the meta-GGA of Lebeda, Aschebrock and Kümmel), HSE06 and r²SCAN with spin–orbit coupling, all from that structure and any moments, with no further search. Spin–orbit coupling is left out unless it's named. The interpolated bands were cut into sheets at a row of energies, for a thermal mean at 295 K, and Chambers's formula was summed over the electrons' semiclassical orbits on them, without magnetic breakdown. Except in any section on phonons, the scattering isn't calculated. Every state is assumed to have either the same mean free path λ or the same relaxation time, whose size then cancels from the weak-field Hall coefficient.", "definitions": "The Hall tensor R is that of E = (R B) × J, and is negative for electrons. Its mean is a third of its trace. The Hall density is 1/|eR|, from that mean, and counts the carriers only for a single round pocket. ρλ is the resistivity times an equal path, and its mean is that of the mean conductivity. The Hall mobility is the size of the mean R over the mean resistivity, so in an anisotropic metal it mixes directions. It's left out where the anisotropy is extreme, or puts it above the mobility for every choice of axes. The ballistic conductance is per area of the named plane. x lies along a, y in the plane of a and b, and z at right angles to both.", "tests": "Our tests, as shares of a Hall tensor's largest component (or of 0.5e-10 m³/C, if that is more), for assumed scattering: in the main method, finer meshes and sheets moved about 4,000 metals' tensors at 0 K by a median 0.3%, about one in 100 by over 10%, and the worst by 56%. Our own sum over the triangles stands in for the orbits where the usual sheets failed, where ρλ differs over tenfold between directions, or where the tensors at 0 and 295 K lie very far apart. In PBEsol, VASP with BoltzTraP2 repeated 131 cells of up to 8 atoms within a median 2.5% for equal paths and 5% for equal times, though a tenth were over about 20% off, and the worst 73%. The finer settings moved the mean transverse magnetoresistance at 100 T nm by a median 0.3% of itself and up to 20%, where it's over 0.001%. HSE06's k-mesh is twice as coarse as the others', and neither it nor the phonons' meshes were tested.", "lab_check": "Our Hall coefficients missed their lab check, which was fixed beforehand for equal paths. In 15 nonmagnetic compounds at room temperature, two of them silicides and none an aluminide, the main method's differed from the measured ones by a median 59%, with one sign wrong, and 5 of 14 elements' signs were wrong too. For equal times the compounds' differed by 57%, with no sign wrong. With the phonons' own scattering they differed by 39%, with no sign wrong, in the 14 that gave a value. Most of the measurements are of films or were read off figures, and three doubtful ones were left out. Other studies of three of our worst misses, which we looked for only afterwards, differ from those used by up to tenfold and lie nearer to ours, so these figures may overstate our errors up to twofold.", "series": ["The Ni–Zr system: Hall coefficients", "Crystals in Cmcm with 2 Ni and 2 X in the primitive cell: Hall coefficients", "Crystals in Cmcm with 2 Zr and 2 X in the primitive cell: Hall coefficients"], "doubts": ["Some of these results are doubtful; see the notes after them."], "with_the_phonons'_scattering": {"method": "The linearised Boltzmann equation was solved at 295 K, at each functional's own 0 K lattice and without spin–orbit coupling, with harmonic phonons and their couplings from density-functional perturbation theory. It leaves out thermal expansion, anharmonicity, defects and all other scattering. The mean free path is ρλ over the resistivity, averaged over three axes.", "by_method": {"r²SCAN": {"Hall_coefficient_1e-10_m3_C": {"field along a": -3.28, "field along b": -1.93, "field along c": -2.85, "mean": -2.69}, "resistivity_uohm_cm": {"along a": 19.2, "along b": 26.9, "along c": 27.8, "mean": 23.9}, "mean_free_path_nm": 6.7, "Hall_mobility_cm2_V_s": 11.0, "cell_lengths_A": [3.267, 10.022, 4.042]}, "RPBE": {"Hall_coefficient_1e-10_m3_C": {"field along a": -2.79, "field along b": -2.23, "field along c": -2.48, "mean": -2.5}, "resistivity_uohm_cm": {"along a": 26.3, "along b": 29.4, "along c": 34.3, "mean": 29.6}, "mean_free_path_nm": 5.18, "Hall_mobility_cm2_V_s": 8.4, "cell_lengths_A": [3.324, 10.067, 4.11]}}, "no_result": {"PBEsol": "Its harmonic phonons have imaginary modes, of up to 1.3i meV, beside which the scattering has no converged value."}, "the_resistivity's_lab_check": "This method missed its lab check. At room temperature the main method differed from the measured phonon-limited resistivities of 10 compounds by a factor of 1.6 on average (7 too low). Studies of one compound can differ by 70%. It differed from 16 less certain values, most of which include defects' resistance, by a factor of 1.9 on average (15 too low)."}, "Hall_coefficient_at_295_K_for_assumed_scattering_1e-10_m3_C": {"r²SCAN": {"equal_mean_free_paths": {"field along a": 0.334, "field along b": 0.758, "field along c": -1.88, "mean": -0.261}, "equal_relaxation_times": {"field along a": -2.46, "field along b": 0.019, "field along c": -2.34, "mean": -1.59}}, "PBEsol": {"equal_mean_free_paths": {"field along a": 0.474, "field along b": 0.693, "field along c": -1.58, "mean": -0.138}, "equal_relaxation_times": {"field along a": -1.93, "field along b": -0.048, "field along c": -1.91, "mean": -1.3}}, "LAK": {"equal_mean_free_paths": {"field along a": -0.278, "field along b": 0.871, "field along c": -2.53, "mean": -0.647}, "equal_relaxation_times": {"field along a": -3.69, "field along b": -0.027, "field along c": -2.76, "mean": -2.16}}, "HSE06": {"equal_mean_free_paths": {"field along a": -1.74, "field along b": 0.202, "field along c": -2.55, "mean": -1.36}, "equal_relaxation_times": {"field along a": -5.04, "field along b": -0.365, "field along c": -3.22, "mean": -2.88}}, "r²SCAN with spin–orbit coupling": {"equal_mean_free_paths": {"field along a": 0.242, "field along b": 0.798, "field along c": -1.93, "mean": -0.297}, "equal_relaxation_times": {"field along a": -2.72, "field along b": 0.283, "field along c": -2.41, "mean": -1.61}}}, "its_mean_for_equal_paths": {"sign": "All 5 methods with a value have it negative, though they share that assumption.", "range_across_methods_1e-10_m3_C": 1.22, "as_percent_of_their_mean_size": 230.0}, "from_that_mean": {"r²SCAN": {"sign": "as of electrons", "Hall_density_1e22_per_cm3": 23.9, "Hall_density_per_atom": 3.96, "Hall_mobility_for_each_nm_of_path_cm2_V_s": 0.164}, "LAK": {"sign": "as of electrons", "Hall_density_1e22_per_cm3": 9.65, "Hall_density_per_atom": 1.6, "Hall_mobility_for_each_nm_of_path_cm2_V_s": 0.402}, "HSE06": {"sign": "as of electrons", "Hall_density_1e22_per_cm3": 4.58, "Hall_density_per_atom": 0.758, "Hall_mobility_for_each_nm_of_path_cm2_V_s": 0.811}, "r²SCAN with spin–orbit coupling": {"sign": "as of electrons", "Hall_density_1e22_per_cm3": 21.0, "Hall_density_per_atom": 3.47, "Hall_mobility_for_each_nm_of_path_cm2_V_s": 0.186}}, "by_band_in_r²SCAN_for_equal_paths": {"about": "The bands near the Fermi level, upwards in energy, but for those with next to no part. Two that a screw axis sticks together on a face of the zone count as one.", "bands": [{"percent_of_the_conductivity": 40.9, "part_of_the_mean_Hall_coefficient_1e-10_m3_C": 1.54}, {"percent_of_the_conductivity": 59.1, "part_of_the_mean_Hall_coefficient_1e-10_m3_C": -1.81}]}, "magnetoresistance": {"about": "The rise of the resistivity in a field, in % and to no finer than 0.001, for equal paths. It depends only on the field times the path. A mean is over fields and currents along x, y and z. These values have no lab check.", "transverse_mean": {"r²SCAN": {"100 T nm": 1.0, "1000 T nm": 30.0}, "PBEsol": {"100 T nm": 1.1, "1000 T nm": 32.0}, "LAK": {"100 T nm": 1.0, "1000 T nm": 29.0}, "HSE06": {"100 T nm": 0.9, "1000 T nm": 28.0}, "r²SCAN with spin–orbit coupling": {"100 T nm": 0.97, "1000 T nm": 30.0}}, "longitudinal_mean": {"r²SCAN": {"100 T nm": 0.55, "1000 T nm": 13.0}, "PBEsol": {"100 T nm": 0.56, "1000 T nm": 14.0}, "LAK": {"100 T nm": 0.55, "1000 T nm": 13.0}, "HSE06": {"100 T nm": 0.45, "1000 T nm": 12.0}, "r²SCAN with spin–orbit coupling": {"100 T nm": 0.52, "1000 T nm": 13.0}}, "in_r²SCAN_at_100_T_nm": {"field along x": {"current along x": 0.36, "current along y": 1.2, "current along z": 1.1}, "field along y": {"current along x": 0.91, "current along y": 0.63, "current along z": 1.1}, "field along z": {"current along x": 0.73, "current along y": 1.3, "current along z": 0.66}}}, "Fermi_surface": {"r²SCAN": {"rho_lambda_1e-16_ohm_m2": {"along a": 12.3, "along b": 17.4, "along c": 20.0, "mean": 15.9}, "mean_speed_1e5_m_s": 4.43, "ballistic_conductance_1e15_S_m2": {"(001)": 0.4, "(100)": 0.542, "(010)": 0.45, "(110)": 0.538, "(101)": 0.518, "(011)": 0.404, "(111)": 0.508}}, "PBEsol": {"rho_lambda_1e-16_ohm_m2": {"along a": 12.4, "along b": 15.9, "along c": 19.0, "mean": 15.3}, "mean_speed_1e5_m_s": 4.03, "ballistic_conductance_1e15_S_m2": {"(001)": 0.417, "(100)": 0.545, "(010)": 0.483, "(110)": 0.544, "(101)": 0.531, "(011)": 0.425, "(111)": 0.521}}, "LAK": {"rho_lambda_1e-16_ohm_m2": {"along a": 12.0, "along b": 18.6, "along c": 20.2, "mean": 16.1}, "mean_speed_1e5_m_s": 4.47, "ballistic_conductance_1e15_S_m2": {"(001)": 0.395, "(100)": 0.548, "(010)": 0.432, "(110)": 0.541, "(101)": 0.518, "(011)": 0.398, "(111)": 0.509}}, "HSE06": {"rho_lambda_1e-16_ohm_m2": {"along a": 12.9, "along b": 18.8, "along c": 20.9, "mean": 16.8}, "mean_speed_1e5_m_s": 5.31, "ballistic_conductance_1e15_S_m2": {"(001)": 0.377, "(100)": 0.518, "(010)": 0.416, "(110)": 0.513, "(101)": 0.489, "(011)": 0.386, "(111)": 0.481}}, "r²SCAN with spin–orbit coupling": {"rho_lambda_1e-16_ohm_m2": {"along a": 12.3, "along b": 17.6, "along c": 20.2, "mean": 16.0}, "mean_speed_1e5_m_s": 4.41, "ballistic_conductance_1e15_S_m2": {"(001)": 0.397, "(100)": 0.541, "(010)": 0.446, "(110)": 0.537, "(101)": 0.516, "(011)": 0.401, "(111)": 0.507}}}, "at_0_K": {"Hall_coefficient_1e-10_m3_C": {"r²SCAN": {"equal_mean_free_paths": {"field along a": 0.579, "field along b": 1.09, "field along c": -2.23, "mean": -0.187}, "equal_relaxation_times": {"field along a": -2.51, "field along b": -0.069, "field along c": -2.44, "mean": -1.67}}}, "largest_change_of_a_component_with_finer_meshes_and_sheets_in_r²SCAN": {"equal_mean_free_paths": {"1e-10_m3_C": 0.002, "percent_of_the_largest_component": 0.1}, "equal_relaxation_times": {"1e-10_m3_C": 0.005, "percent_of_the_largest_component": 0.2}}}, "copper_calculated_likewise": {"Hall_coefficient_at_295_K_1e-10_m3_C": {"with_the_phonons'_scattering": {"r²SCAN": -0.399, "PBEsol": -0.389, "RPBE": -0.477}, "equal_mean_free_paths": {"r²SCAN": -0.357, "PBEsol": -0.358, "LAK": -0.35, "HSE06": -0.375}, "equal_relaxation_times": {"r²SCAN": -0.452, "PBEsol": -0.453, "LAK": -0.444, "HSE06": -0.472}}, "transverse_magnetoresistance_at_100_T_nm_percent": {"r²SCAN": 0.027, "PBEsol": 0.027, "LAK": 0.027, "HSE06": 0.028}}, "structure_in_r²SCAN": {"conventional_cell": {"lengths_A": [3.267, 10.0224, 4.0422], "angles_deg": [90.0, 90.0, 90.0]}, "primitive_vectors_A": [[1.6335, -5.0112, 0.0], [1.6335, 5.0112, 0.0], [0.0, 0.0, 4.0422]], "fractional_sites": [["Zr", 0.8619, 0.1381, 0.25], ["Zr", 0.1381, 0.8619, 0.75], ["Ni", 0.583, 0.417, 0.25], ["Ni", 0.417, 0.583, 0.75]]}, "notes_on_the_results": {"doubts": ["In HSE06 the program warned of a possible lower state, with a gap or unpaired spins, though true metals can get that warning too. None was searched for.", "Its lattice has imaginary harmonic phonons at 295 K in PBEsol, of up to 1.3i meV. Whether the real crystal keeps this structure wasn't calculated.", "For a field along at least one axis, the Hall coefficient's sign depends on the scattering.", "In r²SCAN its bands' parts of the mean Hall coefficient for equal paths nearly cancel, so unequal scattering could change even its sign."]}, "run_times": ["r²SCAN relaxation of the crystal, with a search for lower electronic states, in our DFT code (4 atoms): 78 s on 32 vCPUs (AMD EPYC).", "r²SCAN Fermi sheets at 295 K, with their orbits in a magnetic field, in our DFT code (4 atoms): 135 s on 16 vCPUs (AMD EPYC).", "r²SCAN Fermi sheets at 0 K, with their orbits in a magnetic field, in our DFT code, 2 runs (4 atoms): 48 to 90 s each on 16 vCPUs (AMD EPYC 9755, Intel Xeon).", "PBEsol Fermi sheets at 295 K, with their orbits in a magnetic field, in our DFT code (4 atoms): 145 s on 16 vCPUs (Intel Xeon).", "LAK Fermi sheets at 295 K, with their orbits in a magnetic field, in our DFT code (4 atoms): 150 s on 16 vCPUs (Intel Xeon).", "HSE06 Fermi sheets at 295 K, with their orbits in a magnetic field, in our DFT code (4 atoms): 174 s on 16 vCPUs (Intel Xeon).", "r²SCAN with spin–orbit coupling Fermi sheets at 295 K, with their orbits in a magnetic field, in our DFT code (4 atoms): 301 s on 16 vCPUs (Intel Xeon).", "r²SCAN phonons and their Hall coefficient, in our DFT code (4 atoms): 3,486 s on 32 vCPUs (AMD EPYC 9755).", "PBEsol relaxation of the crystal, with a search for lower electronic states, in our DFT code (4 atoms): 63 s on 32 vCPUs (AMD EPYC).", "PBEsol phonons and their Hall coefficient, in our DFT code (4 atoms): 960 s on 32 vCPUs (Intel Xeon).", "RPBE relaxation of the crystal, with a search for lower electronic states, in our DFT code (4 atoms): 127 s on 32 vCPUs (AMD EPYC 9755).", "RPBE phonons and their Hall coefficient, in our DFT code (4 atoms): 1,776 s on 32 vCPUs (Intel Xeon)."]}